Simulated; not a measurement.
{"series": "WS₂ in alternating (ABA) stacking", "what_changes": "the number of layers", "about": "These values are gathered from the members' own records, and the series may have further members that aren't given here. A pair of members is compared in the methods that have both. The methods disagree on it if two put it in opposite orders, each by more than any stated margin, and it's otherwise too close to tell if one is within that margin. Signs are counted likewise. A percentage is null where the mean size is within the margin. Agreement between methods doesn't show that they're right.", "quantities": [{"quantity": "the potential's step, in mV", "methods_and_checks": ["Plane-wave PAW DFT in VASP, for free-standing layers with static nuclei, each in its method's own structure. Any values in HSE06 or the RPA are instead single points on the r²SCAN+rVV10 structures. Each layer's type of structure is assumed, and it may never have been made in that form. A stacking's letters are its planes' sites from the bottom, with capitals for the anions and a space between layers. A step is the electrostatic potential in the vacuum above less that below. r²SCAN+rVV10's steps are 10% off measured ones in bilayers and 20% in thicker stacks, for BN and dichalcogenides. It puts MoS₂'s above those of WS₂, MoSe₂ and WSe₂, where the one study of all four puts it lowest. Binding energies and gaps weren't checked against measurements. "], "members": [{"member": "3 layers, as AbA BcB AbA", "r²SCAN+rVV10": 0.0, "LDA": 0.0, "HSE06-D3(BJ)": 0.0}, {"member": "3 layers, as AbA CaC AbA", "r²SCAN+rVV10": 0.0, "LDA": 0.0, "HSE06-D3(BJ)": 0.0}, {"member": "4 layers, as AbA BcB AbA BcB", "r²SCAN+rVV10": -53.1, "LDA": -80.5, "HSE06-D3(BJ)": -47.3}, {"member": "5 layers, as AbA BcB AbA BcB AbA", "r²SCAN+rVV10": 0.0, "LDA": 0.0, "HSE06-D3(BJ)": 0.0}, {"member": "5 layers, as AbA CaC AbA CaC AbA", "r²SCAN+rVV10": 0.0, "LDA": 0.0, "HSE06-D3(BJ)": 0.0}, {"member": "6 layers, as AbA BcB AbA BcB AbA BcB", "r²SCAN+rVV10": -52.6, "LDA": -81.1, "HSE06-D3(BJ)": -47.0}], "agreement": {"margin": 2.0, "all methods": {"on_each_member's_sign": {"agree": 2, "disagree": 0}, "on_each_pair's_order": {"agree": 8, "disagree": 0, "too_close_to_tell": 7}}, "LDA against r²SCAN+rVV10": {"on_each_member's_sign": {"agree": 2, "disagree": 0}, "on_each_pair's_order": {"agree": 8, "disagree": 0, "too_close_to_tell": 7}, "mean_difference": -9.32, "mean_absolute_difference_as_percent_of_the_mean_size": 52.9, "mean_absolute_difference_in_changes_between_members_as_percent_of_their_mean_size": 53.1}, "HSE06-D3(BJ) against r²SCAN+rVV10": {"on_each_member's_sign": {"agree": 2, "disagree": 0}, "on_each_pair's_order": {"agree": 8, "disagree": 0, "too_close_to_tell": 7}, "mean_difference": 1.9, "mean_absolute_difference_as_percent_of_the_mean_size": 10.8, "mean_absolute_difference_in_changes_between_members_as_percent_of_their_mean_size": 10.8}}}, {"quantity": "the binding energy per interface, in meV/Å²"}, {"quantity": "the gap, in eV", "methods_and_checks": ["Plane-wave PAW DFT in VASP, for free-standing layers with static nuclei, each in its method's own structure. Any values in HSE06 or the RPA are instead single points on the r²SCAN+rVV10 structures. Each layer's type of structure is assumed, and it may never have been made in that form. A stacking's letters are its planes' sites from the bottom, with capitals for the anions and a space between layers. A step is the electrostatic potential in the vacuum above less that below. r²SCAN+rVV10's steps are 10% off measured ones in bilayers and 20% in thicker stacks, for BN and dichalcogenides. It puts MoS₂'s above those of WS₂, MoSe₂ and WSe₂, where the one study of all four puts it lowest. Binding energies and gaps weren't checked against measurements. "], "members": [{"member": "3 layers, as AbA BcB AbA", "r²SCAN+rVV10": 1.377, "LDA": 1.106, "HSE06": 1.771}, {"member": "3 layers, as AbA CaC AbA", "r²SCAN+rVV10": 1.383, "LDA": 1.116, "HSE06": 1.776}, {"member": "4 layers, as AbA BcB AbA BcB", "r²SCAN+rVV10": 1.307, "LDA": 1.012, "HSE06": 1.721}, {"member": "5 layers, as AbA BcB AbA BcB AbA", "r²SCAN+rVV10": 1.26, "LDA": 0.964, "HSE06": 1.692}, {"member": "5 layers, as AbA CaC AbA CaC AbA", "r²SCAN+rVV10": 1.259, "LDA": 0.964, "HSE06": 1.694}, {"member": "6 layers, as AbA BcB AbA BcB AbA BcB", "r²SCAN+rVV10": 1.231, "LDA": 0.934, "HSE06": 1.677}], "agreement": {"margin": 0.01, "all methods": {"on_each_member's_sign": {"disagree": 0}, "on_each_pair's_order": {"agree": 13, "disagree": 0, "too_close_to_tell": 2}}, "LDA against r²SCAN+rVV10": {"on_each_member's_sign": {"disagree": 0}, "on_each_pair's_order": {"agree": 13, "disagree": 0, "too_close_to_tell": 2}, "mean_difference": -0.287, "mean_absolute_difference_as_percent_of_the_mean_size": 22.0, "mean_absolute_difference_in_changes_between_members_as_percent_of_their_mean_size": 19.4}, "HSE06 against r²SCAN+rVV10": {"on_each_member's_sign": {"disagree": 0}, "on_each_pair's_order": {"agree": 13, "disagree": 0, "too_close_to_tell": 2}, "mean_difference": 0.419, "mean_absolute_difference_as_percent_of_the_mean_size": 32.2, "mean_absolute_difference_in_changes_between_members_as_percent_of_their_mean_size": 35.0}}}]}